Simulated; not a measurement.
{"title": "First ligand exchange, on GaN(10-10), with one NH₂ on each top Ga and one H on each top N: MoO₂Cl₂ binds at N–H and loses Cl as HCl", "sort": "first ligand exchange", "process": "Steps of this sort occur in a precursor's half-cycle of atomic layer deposition. These molecules and this surface are one of many combinations that were calculated for comparison, and need not be a working process.", "equation": "N–H* + MoO₂Cl₂ → N–MoO₂Cl* + HCl", "notation": "A star marks what is bound to the surface.", "surface": "GaN(10-10), with one NH₂ on each top Ga and one H on each top N", "molecules": ["MoO₂Cl₂, dichlorodioxomolybdenum", "HCl, hydrogen chloride"], "series": [{"series": "on several surfaces: MoO₂Cl₂ binds at X–H and loses Cl as HCl", "what_changes": "the surface", "here": "GaN(10-10), with one NH₂ on each top Ga and one H on each top N"}], "method": {"slab": "The slab was cut from the bulk crystal, with 4 bilayers and the same ending on its back. That and the lowest 2 bilayers are held. The best arrangements from annealing with the learned potential PET-MAD-S were at most 0.01 eV lower in DFT. The cell has r²SCAN+rVV10's own lattice constants. For this record DFT relaxed all but the 72 held atoms of the slab's 144 (Ga₄₈N₆₀H₃₆), in a periodic cell of 10.85 by 10.35 Å at 118° (0.99 nm²) that is 30 Å high.", "dft": "Plane-wave PAW DFT in our DFT code, with a cutoff of 540 eV (around which the plane waves fade out), the Γ point alone, Gaussian smearing of 0.01 eV and a dipole correction. Each gas is one molecule in a box, at the same cutoff. Structures were converged on r²SCAN+rVV10's own forces, to 0.03 eV/Å unless a doubt says otherwise, by our optimiser, in which a learned potential only chooses the next point. Each energy is then a single point with a search for lower electronic states, magnetic ones included. The values in HSE06-D3(BJ), rev-vdW-DF2, RPBE and ωB97M-V are such single points on r²SCAN+rVV10's structures, and not those methods' own minima or saddles. RPBE has no dispersion term, so can put a state that dispersion binds, as it does a large adsorbed molecule, far too high.", "search": "Paths were searched with the potential PET-MAD (PET-MAD-S 1.6, learned from r²SCAN without spin), with D3(BJ) added. From 30 choices of reacting atoms it relaxed 204 poses with the bonds half made, tried to climb from 33 of them to saddles, and drove the bonds from 20 other starts, and found 24 paths, repeats included. The choices were of these sorts: at an NH₂ bonded to one Ga, with that group's own hydrogen; at an NH₂ bonded to one Ga, with the proton brought to an NH₂ bonded to one Ga; at an NH bonded to three Ga, with that group's own hydrogen; at an NH bonded to three Ga, with the proton brought to an NH₂ bonded to one Ga; at an NH₂ bonded to one Ga, with the proton of a neighbour, an NH bonded to three Ga; at an NH₂ bonded to one Ga, with the proton of a neighbour, an NH₂ bonded to one Ga; at an NH bonded to three Ga, with the proton of a neighbour, an NH₂ bonded to one Ga; at an NH bonded to three Ga, with that group's own hydrogen, from a start that also touches an NH₂ bonded to one Ga; and 3 more. A second learned potential made 179 further searches for saddles and relaxed 200 poses of the adsorbed gas. The path that is given began as the second potential's proposal. 6 of the lowest paths were then tried in DFT. The record gives one that runs downhill from the gas if there is one, and otherwise the lowest, preferring those without side reactions. Each saddle has a negative curvature in DFT, and was followed down on both sides. A lower path, or another reaction altogether, may exist. Any barrier between the gas and the path's start wasn't searched for in DFT.", "zero_point_terms": "They are harmonic, from the vibrations of 13 atoms at and around the reacting bonds, with all the others held. Each is for r²SCAN+rVV10's own states, and needn't suit a method whose value is between others.", "warnings": "The optimiser's points go through the program's interface for dynamics, which can warn of a trajectory's energy whenever the search jumps to an unrelated structure. A real change of electronic state at a given structure shows against its single point, and is then listed as a doubt."}, "known_errors": ["This sort of step missed our check against measurements. Against 4 measured apparent activation energies, of silanes with silica's OH and of water with Al–CH₃, with zero-point terms added, r²SCAN+rVV10 was off by 0.27 eV on average (31% of their mean size), and too low in 2. On the same structures the error was 0.26 eV (30%) in HSE06-D3(BJ), 0.28 eV (33%) in rev-vdW-DF2, 0.48 eV (56%) in RPBE. Of 5 differences over 0.3 eV between those cases, r²SCAN+rVV10 had the right sign in 3, and was off by 0.45 eV (55%) on average. One reference was measured in supercritical CO₂, and one is our slope through two measured rates. No barrier of a metal precursor, or on a nitride, was checked. As a rough test of energies, one molecule's ligand exchanges in r²SCAN+rVV10 released this share of a whole cycle's measured heat, which includes the film's condensation: 72% for Al₂O₃.", "In 97 random steps of this kind, searched with one potential, a second search with twice the tries found a path more than 0.1 eV lower, or one with no barrier, in 16, where barriers averaged 0.9 eV. Three slower ones hadn't ended, and neither search can find a mechanism that wasn't among its routes.", "On our structures, mostly of non-metals, VASP's single points repeated 133 of r²SCAN+rVV10's barriers to 0.008 eV on average (1% of their mean size), and 159 reaction energies to 0.012 eV (1%). A finer k-mesh moved such values by under 0.01 eV on average (under 1%), and by 0.17 eV at most.", "Energies are electronic ones, extrapolated to no smearing, with no zero-point, thermal or entropy terms and no spin–orbit coupling. They hold for this slab and coverage, and the slab's size wasn't varied for this case."], "doubts": ["Some of these results are doubtful; see the notes after them."], "reacting_bonds": {"site_and_mechanism": "at an NH₂ bonded to one Ga, with the proton brought to an NH₂ bonded to one Ga (as the search began, since a pair that it drew together doesn't meet on the path)", "bonds_to_form": ["Mo145–N109"], "bonds_to_break": ["N109–H110", "Mo145–Cl148"], "pairs_that_the_search_drew_together": ["H110–Cl148", "H110–N100"]}, "outcome": "Two saddles were found on the path. The path's largest rise is from the adsorbed complex to the products apart.", "values": [{"quantity": "barrier", "definition": "The energy of saddle 1 less that of the adsorbed complex. It's the path's largest rise from a minimum to a later saddle. The path itself starts 0.40 eV above the latter, and no barrier between those two was calculated.", "eV": {"r²SCAN+rVV10": 0.67, "HSE06-D3(BJ)": 0.67, "rev-vdW-DF2": 0.59, "RPBE": 0.51, "ωB97M-V": 0.91}, "agreement": "The slab's 4 methods with dispersion span 0.32 eV, or 48% of r²SCAN+rVV10's value.", "zero_point_term_to_add_eV": {"r²SCAN+rVV10": -0.05}}, {"quantity": "saddle's energy from the gas", "definition": "The energy of saddle 1 less that of the reactants apart. It's negative where the saddle lies below the gas's level.", "eV": {"r²SCAN+rVV10": -1.07, "HSE06-D3(BJ)": -1.24, "rev-vdW-DF2": -0.85, "RPBE": 0.29, "ωB97M-V": -0.87}, "agreement": "The slab's 4 methods with dispersion agree on the sign, and span 0.39 eV, or 36% of r²SCAN+rVV10's value. RPBE, without dispersion, has the opposite sign to r²SCAN+rVV10.", "zero_point_term_to_add_eV": {"r²SCAN+rVV10": -0.05}}, {"quantity": "reverse barrier", "definition": "The energy of saddle 1 less that of the path's end. It's the largest such rise on the way back from the path's end.", "eV": {"r²SCAN+rVV10": 0.65, "HSE06-D3(BJ)": 0.75, "rev-vdW-DF2": 0.66, "RPBE": 0.61, "ωB97M-V": 0.71}, "agreement": "The slab's 4 methods with dispersion span 0.10 eV, or 15% of r²SCAN+rVV10's value.", "zero_point_term_to_add_eV": {"r²SCAN+rVV10": -0.09}}, {"quantity": "largest rise", "definition": "Each method's own largest rise from one state to a later one, between the reactants and the products, among the states that it calculated. In r²SCAN+rVV10 it's from the adsorbed complex to the products apart.", "eV": {"r²SCAN+rVV10": 1.56, "HSE06-D3(BJ)": 1.59, "rev-vdW-DF2": 1.48, "RPBE": 0.93, "ωB97M-V": 1.53}, "agreement": "The slab's 4 methods with dispersion span 0.11 eV, or 7% of r²SCAN+rVV10's value.", "zero_point_term_to_add_eV": {"r²SCAN+rVV10": -0.15}}, {"quantity": "adsorption energy", "definition": "The energy of the adsorbed complex less that of the reactants apart. It's negative where the gas binds, before it reacts. Only places near the reacting sites were searched.", "eV": {"r²SCAN+rVV10": -1.74, "HSE06-D3(BJ)": -1.91, "rev-vdW-DF2": -1.44, "RPBE": -0.21, "ωB97M-V": -1.78}, "agreement": "The slab's 4 methods with dispersion agree on the sign, and span 0.47 eV, or 27% of r²SCAN+rVV10's value. RPBE, without dispersion, has the same sign as r²SCAN+rVV10.", "zero_point_term_to_add_eV": {"r²SCAN+rVV10": 0.0}}, {"quantity": "reaction energy", "definition": "The energy of the products apart less that of the reactants apart. It's negative where the step releases energy. The surface after was relaxed from this path's end, and may not be in its lowest form.", "eV": {"r²SCAN+rVV10": -0.18, "HSE06-D3(BJ)": -0.39, "rev-vdW-DF2": -0.02, "RPBE": 0.62, "ωB97M-V": -0.25}, "agreement": "The slab's 4 methods with dispersion agree on the sign, and span 0.37 eV, or 206% of r²SCAN+rVV10's value. RPBE, without dispersion, has the opposite sign to r²SCAN+rVV10.", "zero_point_term_to_add_eV": {"r²SCAN+rVV10": -0.14}}, {"quantity": "reaction energy to the lowest product found", "definition": "The same equation's energy, to the lowest product of a separate search over sites and conformers, which a learned potential proposed and DFT relaxed. No path to that product was calculated. This case's series take this value. Its route or site, before it relaxed: at an NH₂ bonded to one Ga, with the proton of a neighbour, an NH₂ bonded to one Ga. In it N100 is bonded to H102, Ga86 and Mo145; N109 is bonded to H110, H111, Ga89 and Mo145; Mo145 is bonded to O146, O147, N100, N109 and Cl148.", "eV": {"r²SCAN+rVV10": -0.52, "HSE06-D3(BJ)": -0.76, "rev-vdW-DF2": -0.38, "RPBE": 0.42, "ωB97M-V": -0.55}, "agreement": "The slab's 4 methods with dispersion agree on the sign, and span 0.38 eV, or 73% of r²SCAN+rVV10's value. RPBE, without dispersion, has the opposite sign to r²SCAN+rVV10."}, {"quantity": "reaction energy before anything leaves", "definition": "The energy of the path's end less that of the reactants apart. At the path's end the acid is a salt, with its proton on N100, 2.1 Å from the halide.", "eV": {"r²SCAN+rVV10": -1.72, "HSE06-D3(BJ)": -1.99, "rev-vdW-DF2": -1.51, "RPBE": -0.31, "ωB97M-V": -1.58}, "agreement": "The slab's 4 methods with dispersion agree on the sign, and span 0.48 eV, or 28% of r²SCAN+rVV10's value. RPBE, without dispersion, has the same sign as r²SCAN+rVV10.", "zero_point_term_to_add_eV": {"r²SCAN+rVV10": 0.04}}, {"quantity": "desorption energy of what leaves", "definition": "The energy of the products apart less that of the path's end. It includes the surface's relaxation afterwards, and no barrier to it was searched for. At the path's end the acid is a salt, with its proton on N100, 2.1 Å from the halide.", "eV": {"HSE06-D3(BJ)": 1.59, "rev-vdW-DF2": 1.48, "RPBE": 0.93, "ωB97M-V": 1.33}, "zero_point_term_to_add_eV": {"r²SCAN+rVV10": -0.19}}], "rate_constants": {"about": "log₁₀ of rates in s⁻¹ over one saddle at one site, by harmonic transition-state theory. Each takes its method's energies, and r²SCAN+rVV10's quantum vibrations of the atoms that the zero-point terms cover, with those under 50 cm⁻¹ raised to that. The spread is that of the methods with dispersion. It isn't the whole error, since tunnelling, other paths, anharmonic motion and the other atoms' entropy are left out. None is given where a barrier is too low for the theory, or from a molecule that the method binds by under 3kT. They haven't been checked against measurements, and aren't rates of growth or etching.", "tables": [{"of": "From the adsorbed complex over saddle 1. The molecule can desorb instead, so this doesn't rank gases by how readily they react. The products lie above this saddle, so the whole step can be far slower.", "rates": [{"celsius": 100, "log10_per_second": {"r²SCAN+rVV10": 4.3, "HSE06-D3(BJ)": 4.2, "rev-vdW-DF2": 5.3, "RPBE": 6.5, "ωB97M-V": 1.0}, "spread_in_decades": 4.3}, {"celsius": 200, "log10_per_second": {"r²SCAN+rVV10": 5.9, "HSE06-D3(BJ)": 5.9, "rev-vdW-DF2": 6.8, "RPBE": 7.7, "ωB97M-V": 3.4}, "spread_in_decades": 3.4}, {"celsius": 300, "log10_per_second": {"r²SCAN+rVV10": 7.0, "HSE06-D3(BJ)": 7.0, "rev-vdW-DF2": 7.7, "RPBE": 8.5, "ωB97M-V": 4.9}, "spread_in_decades": 2.8}, {"celsius": 400, "log10_per_second": {"r²SCAN+rVV10": 7.8, "HSE06-D3(BJ)": 7.8, "rev-vdW-DF2": 8.4, "RPBE": 9.0, "ωB97M-V": 6.0}, "spread_in_decades": 2.4}]}, {"of": "Backwards from the path's end over saddle 1. The molecule can desorb instead, so this doesn't rank gases by how readily they react.", "rates": [{"celsius": 100, "log10_per_second": {"r²SCAN+rVV10": 5.0, "HSE06-D3(BJ)": 3.7, "rev-vdW-DF2": 4.9, "RPBE": 5.6, "ωB97M-V": 4.2}, "spread_in_decades": 1.3}, {"celsius": 200, "log10_per_second": {"r²SCAN+rVV10": 6.7, "HSE06-D3(BJ)": 5.6, "rev-vdW-DF2": 6.6, "RPBE": 7.2, "ωB97M-V": 6.1}, "spread_in_decades": 1.1}, {"celsius": 300, "log10_per_second": {"r²SCAN+rVV10": 7.8, "HSE06-D3(BJ)": 6.9, "rev-vdW-DF2": 7.7, "RPBE": 8.2, "ωB97M-V": 7.3}, "spread_in_decades": 0.9}, {"celsius": 400, "log10_per_second": {"r²SCAN+rVV10": 8.6, "HSE06-D3(BJ)": 7.8, "rev-vdW-DF2": 8.5, "RPBE": 8.9, "ωB97M-V": 8.2}, "spread_in_decades": 0.8}]}]}, "notes": ["Where two minima follow each other on the path, the saddle between them wasn't located. They can differ in conformation or in bonding."], "states": {"about": "All of these are r²SCAN+rVV10's, unless a key names another method. An atom's number is its place in the cell, and a bonded neighbour is any atom within about 1.3 times the sum of the covalent radii, which at a saddle can be a mere contact. Energies count from the surface before the step, with any arriving gas far away. An imaginary wavenumber is from DFT's curvature along a direction that the optimiser's model gave, so its size is a lower limit. Stiff vibrations are the harmonic ones above 1300 cm⁻¹, of the atoms around the reacting bonds alone. A slab's gap and edges are those of the whole thin slab at its k-points, surface states and underside included, so they aren't the material's own. Where a molecule has no bound empty level, its LUMO is a state of its box. The dipole is the whole cell's, and is positive where its positive end is on top.", "in_order": [{"state": "the surface before the step", "is": "a minimum", "lengths_Å": {"N109–H110": 1.01, "H110–N100": 3.02}, "stiff_vibrations_per_cm": [1569, 1591, 3424, 3433, 3539, 3542], "bonded_neighbours_Å": {"N100": "H101 1.01, H102 1.02, Ga86 1.89", "N109": "H110 1.01, H111 1.02, Ga89 1.89", "H110": "N109 1.01"}, "bader_charges_e": {"N100": -1.31, "N109": -1.31, "H110": 0.34}, "gap_eV": {"r²SCAN+rVV10": 2.59, "HSE06-D3(BJ)": 3.58}, "band_edges_from_the_vacuum_eV": {"r²SCAN+rVV10": {"highest_filled": -5.07, "lowest_empty": -2.48}, "HSE06-D3(BJ)": {"highest_filled": -5.7, "lowest_empty": -2.12}}, "dipole_e_Å": 0.32}, {"state": "the arriving gas", "is": "a molecule of MoO₂Cl₂", "lengths_Å": {"Mo145–Cl148": 2.25}, "bonded_neighbours_Å": {"Mo145": "O146 1.68, O147 1.68, Cl149 2.25, Cl148 2.25", "Cl148": "Mo145 2.25"}, "bader_charges_e": {"Mo145": 2.46, "Cl148": -0.48}, "homo_lumo_gap_eV": {"r²SCAN+rVV10": 4.18, "HSE06-D3(BJ)": 5.28}}, {"state": "the adsorbed complex", "is": "a minimum off the path, the lowest that was found with the gas whole, which may lie at another site", "energy_eV": -1.74, "lengths_Å": {"Mo145–Cl148": 2.56, "Mo145–N112": 2.22, "Mo145–N97": 2.4}, "stiff_vibrations_per_cm": [1573, 1588, 3474, 3478, 3546, 3559], "bonded_neighbours_Å": {"N97": "H98 1.02, H99 1.02, Ga85 1.91, Mo145 2.40", "N112": "H113 1.02, H114 1.02, Ga90 1.93, Mo145 2.22", "Mo145": "O147 1.68, O146 1.72, N112 2.22, N97 2.40, Cl149 2.32, Cl148 2.56", "Cl148": "Mo145 2.56"}, "bader_charges_e": {"N97": -1.3, "N112": -1.28, "Mo145": 2.56, "Cl148": -0.68, "sum over the atoms from the gas": -0.29}, "gap_eV": {"r²SCAN+rVV10": 2.23, "HSE06-D3(BJ)": 3.27}, "dipole_e_Å": -0.67, "other_bonds_since_the_reactants": "N97–Mo145 and N112–Mo145 formed"}, {"state": "the path's start", "is": "a minimum", "energy_eV": -1.33, "lengths_Å": {"Mo145–N109": 2.22, "N109–H110": 1.05, "Mo145–Cl148": 2.34, "H110–Cl148": 3.04, "H110–N100": 1.91}}, {"state": "saddle 1", "is": "a saddle", "energy_eV": -1.07, "lengths_Å": {"Mo145–N109": 2.09, "N109–H110": 1.37, "Mo145–Cl148": 2.4, "H110–Cl148": 3.56, "H110–N100": 1.25}, "angles_deg": {"H110–N109–Mo145": 102, "Cl148–Mo145–N109": 79}, "imaginary_wavenumber_per_cm": 877, "stiff_vibrations_per_cm": [1491, 1588, 1647, 3468, 3472, 3552], "bonded_neighbours_Å": {"N100": "H102 1.02, H101 1.02, H110 1.25, Ga86 1.95", "N109": "H111 1.02, Ga89 1.93, Mo145 2.09", "H110": "N100 1.25", "Mo145": "O147 1.71, O146 1.72, N109 2.09, Cl149 2.32, Cl148 2.40", "Cl148": "Mo145 2.40"}, "bader_charges_e": {"N100": -1.25, "N109": -1.37, "H110": 0.5, "Mo145": 2.52, "Cl148": -0.6}, "gap_eV": {"r²SCAN+rVV10": 2.01, "HSE06-D3(BJ)": 3.0}, "dipole_e_Å": -0.55}, {"state": "intermediate 1", "is": "a minimum", "energy_eV": -1.14, "lengths_Å": {"Mo145–N109": 2.03, "N109–H110": 1.8, "Mo145–Cl148": 2.41, "H110–Cl148": 3.83, "H110–N100": 1.06}}, {"state": "intermediate 2", "is": "a minimum", "energy_eV": -1.49, "lengths_Å": {"Mo145–N109": 1.97, "N109–H110": 3.02, "Mo145–Cl148": 2.5, "H110–Cl148": 2.45, "H110–N100": 1.02}}, {"state": "saddle 2", "is": "a saddle", "energy_eV": -1.3, "lengths_Å": {"Mo145–N109": 1.9, "N109–H110": 3.22, "Mo145–Cl148": 3.14, "H110–Cl148": 2.04, "H110–N100": 1.05}, "angles_deg": {"H110–N109–Mo145": 82, "Cl148–Mo145–N109": 67}, "imaginary_wavenumber_per_cm": 63, "stiff_vibrations_per_cm": [1428, 1617, 1660, 2878, 2944, 2968, 3246], "bonded_neighbours_Å": {"N100": "H102 1.03, H101 1.04, H110 1.05, Ga86 1.95", "N109": "H111 1.05, Ga89 1.89, Mo145 1.90", "H110": "N100 1.05", "Mo145": "O147 1.71, O146 1.72, N109 1.90, Cl149 2.26", "Cl148": "none"}, "bader_charges_e": {"N100": -1.31, "N109": -1.4, "H110": 0.47, "Mo145": 2.5, "Cl148": -0.74}, "gap_eV": {"r²SCAN+rVV10": 2.59, "HSE06-D3(BJ)": 3.57}, "dipole_e_Å": -0.74}, {"state": "the path's end", "is": "a minimum", "energy_eV": -1.72, "lengths_Å": {"Mo145–N109": 1.87, "N109–H110": 3.17, "Mo145–Cl148": 4.14, "H110–Cl148": 2.13, "H110–N100": 1.04}, "stiff_vibrations_per_cm": [1390, 1656, 1663, 2785, 2868, 3118, 3291], "bonded_neighbours_Å": {"N100": "H102 1.03, H110 1.04, H101 1.05, Ga86 1.97", "N109": "H111 1.06, Mo145 1.87, Ga89 1.93", "H110": "N100 1.04", "Mo145": "O147 1.70, O146 1.73, N109 1.87, Cl149 2.26", "Cl148": "none"}, "bader_charges_e": {"N100": -1.29, "N109": -1.37, "H110": 0.46, "Mo145": 2.48, "Cl148": -0.75}, "gap_eV": {"r²SCAN+rVV10": 2.15, "HSE06-D3(BJ)": 3.12}, "dipole_e_Å": -0.44}, {"state": "the surface after the step", "is": "a minimum", "lengths_Å": {"Mo145–N109": 1.92}, "stiff_vibrations_per_cm": [1567, 3424, 3491, 3582], "bonded_neighbours_Å": {"N100": "H102 1.01, H101 1.01, Ga86 1.87", "N109": "H111 1.02, Ga89 1.89, Mo145 1.92", "Mo145": "O146 1.69, O147 1.72, N109 1.92, N103 2.46, Cl149 2.33"}, "bader_charges_e": {"N100": -1.32, "N109": -1.36, "Mo145": 2.54}, "gap_eV": {"r²SCAN+rVV10": 2.6, "HSE06-D3(BJ)": 3.6}, "band_edges_from_the_vacuum_eV": {"r²SCAN+rVV10": {"highest_filled": -6.61, "lowest_empty": -4.0}, "HSE06-D3(BJ)": {"highest_filled": -7.26, "lowest_empty": -3.66}}, "dipole_e_Å": -0.52, "other_bonds_since_the_reactants": "N103–Mo145 formed"}, {"state": "the leaving gas", "is": "a molecule of HCl", "lengths_Å": {"H110–Cl148": 1.28}, "stiff_vibrations_per_cm": [2970], "bonded_neighbours_Å": {"H110": "Cl148 1.28", "Cl148": "H110 1.28"}, "bader_charges_e": {"H110": 0.29, "Cl148": -0.29}, "homo_lumo_gap_eV": {"r²SCAN+rVV10": 7.77, "HSE06-D3(BJ)": 8.29}}]}, "structures": {"about": "Positions in Å of the reacting groups and the atoms that hold them, with the vacuum along +z. The slab is periodic in its plane, so two bonded atoms may be printed a cell apart. The minima and saddles are r²SCAN+rVV10's.", "the path's start": "Ga86 0.15 3.04 17.60; Ga89 -2.62 1.49 17.58; N100 0.12 2.73 19.45; H101 0.28 3.55 20.01; H102 0.63 1.96 19.87; N109 -2.38 1.27 19.52; H110 -1.62 1.97 19.69; H111 -3.22 1.64 19.95; Mo145 -1.70 -0.37 20.85; O146 -0.20 -0.20 20.07; O147 -2.64 -1.51 20.01; Cl148 -2.72 1.08 22.38; Cl149 -1.02 -1.63 22.66", "saddle 1": "Ga86 0.14 3.04 17.53; Ga89 -2.62 1.50 17.61; N100 0.02 2.65 19.44; H101 0.07 3.49 20.01; H102 0.64 1.96 19.85; N109 -2.26 1.40 19.50; H110 -1.10 2.12 19.55; H111 -3.01 1.92 19.96; Mo145 -1.79 -0.23 20.73; O146 -0.23 -0.17 20.00; O147 -2.63 -1.51 19.97; Cl148 -3.24 1.03 22.16; Cl149 -1.06 -1.18 22.71", "saddle 2": "Ga86 0.18 3.03 17.54; Ga89 -2.64 1.49 17.57; N100 0.68 2.72 19.40; H101 1.65 3.06 19.56; H102 0.63 1.75 19.73; N109 -2.44 1.21 19.43; H110 0.02 3.19 20.07; H111 -2.35 2.15 19.89; Mo145 -1.59 0.17 20.77; O146 0.12 0.25 20.58; O147 -2.00 -1.41 20.24; Cl148 -1.55 3.25 21.38; Cl149 -2.32 0.22 22.91", "the path's end": "Ga86 0.19 3.02 17.51; Ga89 -2.64 1.50 17.56; N100 0.65 2.69 19.40; H101 1.64 2.99 19.56; H102 0.53 1.74 19.76; N109 -2.36 1.23 19.45; H110 0.01 3.28 19.96; H111 -2.19 2.20 19.84; Mo145 -1.67 0.02 20.71; O146 0.05 0.15 20.62; O147 -2.09 -1.55 20.20; Cl148 -1.87 4.15 20.46; Cl149 -2.44 0.49 22.77"}, "notes_on_the_results": {"doubts": ["The path's start lies 0.40 eV above the adsorbed complex. No path up to it was converged, so a higher saddle may lie there. Or a much easier way may start from that complex."]}, "run_times": ["search for the step's paths with the learned potential PET-MAD and D3(BJ) (149 atoms): 8,410 s on 16 vCPUs (Intel Xeon).", "first guesses at the step's saddles with the learned potential PET-MAD and D3(BJ) (149 atoms): 541 s on 16 vCPUs (AMD EPYC).", "searches for saddles and their ends with a learned potential, and not DFT, 3 runs (149 atoms): 28 to 445 s each on one shared H100.", "turning groups about their bonds, with no energies: 3 s on 4 vCPUs (AMD EPYC).", "relaxations with a learned potential, and not DFT, 2 runs (147 to 149 atoms): 32 to 37 s each on one shared H100.", "checks of the proposed structures with the learned potential PET-MAD and D3(BJ), 2 runs (149 atoms): 45 to 262 s each on 8 vCPUs (AMD EPYC, Intel Xeon).", "r²SCAN+rVV10 relaxation in our DFT code, with the learned potential PET-MAD choosing the steps, 11 runs (144 to 149 atoms): 51 to 170 s each on 16 vCPUs (AMD EPYC).", "r²SCAN+rVV10 single point in our DFT code, with a search for lower electronic states, 17 runs (144 to 149 atoms): 74 to 184 s each on 16 vCPUs (AMD EPYC, Intel Xeon).", "r²SCAN+rVV10 relaxation of a molecule in our DFT code, with the learned potential PET-MAD choosing the steps, 2 runs (2 to 5 atoms): 17 to 48 s each on 8 vCPUs (AMD EPYC, Intel Xeon).", "r²SCAN+rVV10 single point of a molecule in our DFT code, with a search for lower electronic states, 2 runs (2 to 5 atoms): 25 to 94 s each on 8 vCPUs (AMD EPYC, Intel Xeon).", "r²SCAN+rVV10 search for saddles and their ends in our DFT code, with the learned potential PET-MAD choosing the steps (149 atoms): 1,838 s on 16 vCPUs (AMD EPYC).", "search for the lowest product with the learned potential PET-MAD and D3(BJ) (149 atoms): 779 s on 16 vCPUs (AMD EPYC).", "rev-vdW-DF2 single point in our DFT code, with a search for lower electronic states, 2 runs (144 to 147 atoms): 63 to 82 s each on 16 vCPUs (AMD EPYC).", "RPBE single point in our DFT code, with a search for lower electronic states, 2 runs (144 to 147 atoms): 35 to 41 s each on 16 vCPUs (AMD EPYC).", "HSE06-D3(BJ) single point in our DFT code, with a search for lower electronic states, 2 runs (144 to 147 atoms): 12 to 18 s each on one H200.", "ωB97M-V single point in our DFT code, with a search for lower electronic states, 2 runs (144 to 147 atoms): 28 to 39 s each on one H200.", "rev-vdW-DF2 single point of a molecule in our DFT code, with a search for lower electronic states, 2 runs (2 to 5 atoms): 18 to 60 s each on 8 vCPUs (AMD EPYC, Intel Xeon).", "RPBE single point of a molecule in our DFT code, with a search for lower electronic states, 2 runs (2 to 5 atoms): 9 to 11 s each on 8 vCPUs (AMD EPYC).", "HSE06-D3(BJ) single point of a molecule in our DFT code, with a search for lower electronic states, 2 runs (2 to 5 atoms): 19 to 20 s each on 8 vCPUs (AMD EPYC).", "ωB97M-V single point of a molecule in our DFT code, with a search for lower electronic states, 2 runs (2 to 5 atoms): 39 to 56 s each on 8 vCPUs (AMD EPYC).", "rev-vdW-DF2 single points on 5 structures in our DFT code, with a search for lower electronic states (149 atoms): 428 s on 16 vCPUs (Intel Xeon).", "RPBE single points on 5 structures in our DFT code, with a search for lower electronic states (149 atoms): 261 s on 16 vCPUs (AMD EPYC).", "HSE06-D3(BJ) single points on 5 structures in our DFT code, with a search for lower electronic states (149 atoms): 95 s on one H200.", "ωB97M-V single points on 5 structures in our DFT code, with a search for lower electronic states (149 atoms): 150 s on one H200.", "r²SCAN+rVV10 force constants by finite differences in our DFT code, 6 runs (144 to 149 atoms): 490 to 1,060 s each on 16 vCPUs (AMD EPYC, Intel Xeon).", "r²SCAN+rVV10 force constants by finite differences in our DFT code, 2 runs (2 to 5 atoms): 43 to 70 s each on 8 vCPUs (AMD EPYC)."]}